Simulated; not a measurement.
{"formula": "Cu2MgSiSe4", "space_group": "Pmn2_1", "property": "Bader charges", "method": {"name": "r²SCAN, with Bader's analysis of the density", "program": "our DFT code", "known_error": "In our tests on over 100 crystals, our DFT code's and VASP's mean charges of an element differed by 0.01 e in the median, and by about 0.3 e at most, in perchlorates, where our DFT code's match a calculation with all the electrons."}, "notes": ["A Bader charge is not an oxidation state: in a salt it's usually smaller, and in an alloy it also counts how the atoms share the space.", "Our own script averages the atoms' charges, and gives any maximum of the density on a bond between two like atoms of a non-metal or metalloid to those atoms.", "The remaining notes are on the crystal's structure and ground state.", "r²SCAN puts Cu's and Ag's filled d levels too high, so such a compound's gap is typically 0.6 to 1.1 eV too narrow, and can close."], "structure": {"cell": {"a": 7.955, "b": 6.782, "c": 6.514}, "sites": [["Cu", "4b", 0.2475, 0.1769, 0], ["Mg", "2a", 0, 0.3461, 0.4891], ["Si", "2a", 0, 0.6764, 0.9915], ["Se", "2a", 0, 0.3532, 0.887], ["Se", "2a", 0, 0.6966, 0.3441], ["Se", "4b", 0.2315, 0.8408, 0.8679]], "relaxed_in": "r²SCAN", "starting_structure": "a measured one from the Crystallography Open Database"}, "values": {"mean_charges_e": {"Cu": 0.42, "Mg": 1.65, "Si": 2.13, "Se": -1.15}, "mean_basin_volumes_Å3": {"Cu": 15.4, "Mg": 7.0, "Si": 9.1, "Se": 32.2}}, "ground_state": {"method": "r²SCAN", "program": "our DFT code", "energy_above_hull_meV_per_atom": 14, "magnetic_order": "none"}, "run_times": {"this_property": ["Our DFT code, r²SCAN single point with Bader charges (16 atoms, 120 k-points): 71 s on 4 vCPUs (Intel Xeon)."]}}